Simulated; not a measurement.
{"formula": "Ti2Ni2InSb", "space_group": "I-42d", "property": "Pockels effect", "method": {"name": "r²SCAN perturbation theory for χ⁽²⁾, the Raman tensors, the Born charges and the vibrations at Γ, in a clamped cell at 0 K and at low optical frequency", "program": "The DFT code, with our own scripts for combining those by Veithen, Gonze and Ghosez's formula", "known_error": "The error of these figures isn't known, since our tests against measurement counted no such run."}, "notes": ["The values leave out spin–orbit coupling.", "The remaining notes are on the crystal's structure and ground state.", "In an intermetallic compound, boride, carbide or silicide of a transition metal, the gap in r²SCAN can be too wide as well as too narrow."], "caution": "Some of these results are doubtful; see the notes after them.", "values": {"largest_r_pm_per_V": null, "largest_n3r_pm_per_V": null, "largest_n3r_over_the_permittivity_along_the_field_pm_per_V": null}, "structure": {"cell": {"a": 5.901, "c": 11.818}, "sites": [["Ti", "8c", 0, 0, 0.2461], ["Ni", "8d", 0.2599, 0.25, 0.125], ["In", "4a", 0, 0, 0], ["Sb", "4b", 0, 0, 0.5]], "relaxed_in": "r²SCAN", "starting_structure": "a calculated one from the Open Quantum Materials Database"}, "ground_state": {"method": "r²SCAN", "program": "dft", "energy_above_hull_meV_per_atom": 0, "magnetic_order": "none"}, "notes_on_the_results": {"notes": ["This run failed a check, so its figures are only in these notes, as calculated, and aren't given as values. In r²SCAN the least direct gap is only 0.53 eV, under our limit of 0.7 eV, below which a response of third order depends strongly on the gap, and may not be converged.", "The electrons' response keeps r²SCAN's own gap, which is about 0.5 eV on its k-mesh, though a mesh can miss the band edges. The cell is clamped, as above its acoustic resonances, so the part that a piezoelectric strain adds is left out.", "r in pm/V, with its electrons' and its ions' parts in brackets, and x, y and z along a, b and c: r₄₁ = −0.93 (−1.50, +0.58), r₆₃ = −0.88 (−1.50, +0.62), and symmetry gives the rest.", "The largest coefficient for any polarisation of the light and direction of the field is 1.05 pm/V, for light polarised at θ = 53° from z and φ = 45° from x, and a field at θ = 57° from z and φ = 45° from x. The clamped permittivity along that field is 30.4.", "Of that coefficient, taken as positive, the electrons give +1.73 pm/V and the ions −0.68. The ions' largest parts come from the vibrations at 247 cm⁻¹ (−0.34 pm/V, with its kinetic energy 46% on Ti and 46% on Ni) and 251 cm⁻¹ (−0.18 pm/V, with 57% on Ni and 37% on Ti).", "The electrons' refractive index n at low frequency is 4.795 for light polarised across c and 4.784 along it. A field E changes the refractive index n by −n³rE/2.", "The product n³r reaches 116 pm/V, for about the same light and field as r.", "The ratio of n³r to the clamped permittivity along the field reaches 3.81 pm/V, for about the same light and field as r.", "The remaining notes are on the crystal's structure and ground state.", "An estimate puts this formula's other structure higher. It rests on a stored DFT result in the DFT code's r²SCAN."]}, "run_times": {"this_property": ["r²SCAN DFPT Raman tensors and χ⁽²⁾ with their ground state (12 atoms, 4×4×4 k-mesh, 9×9×9 k-mesh for the density and further k-points of its own for the field's response): 5.8 min on 16 vCPUs (AMD EPYC).", "r²SCAN DFPT Γ-point phonons, permittivity and Born charges with their ground state (12 atoms, 200 k-points, further k-points of its own for the field's response): 1.9 min on 16 vCPUs (AMD EPYC).", "Together these used 2.0 vCPU-hours."]}}